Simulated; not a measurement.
{"formula": "Ca5Ni2", "space_group": "C2/c", "property": "Bader charges", "method": {"name": "r²SCAN, with Bader's analysis of the density", "program": "our DFT code", "known_error": "In our tests on over 100 crystals, our DFT code's and VASP's mean charges of an element differed by 0.01 e in the median, and by about 0.3 e at most, in perchlorates, where our DFT code's match a calculation with all the electrons."}, "notes": ["Sites are numbered by element in the order of the structure's list, and are given only where an element's atoms differ by 0.05 e or more.", "A Bader charge is not an oxidation state: in a salt it's usually smaller, and in an alloy it also counts how the atoms share the space.", "Our own script averages the atoms' charges, and gives any maximum of the density on a bond between two like atoms of a non-metal or metalloid to those atoms.", "Electrons between the atoms, as in an electride, count as an atom's unless the density has a maximum there."], "structure": {"cell": {"a": 16.418, "b": 6.596, "c": 7.478, "beta": 97.11}, "sites": [["Ca", "4e", 0, 0.0697, 0.25], ["Ca", "8f", 0.0921, 0.4005, 0.9145], ["Ca", "8f", 0.2144, 0.0799, 0.3205], ["Ni", "8f", 0.1125, 0.2116, 0.5842]], "relaxed_in": "r²SCAN", "starting_structure": "a calculated one from the Open Quantum Materials Database"}, "values": {"mean_charges_e": {"Ca": 1.11, "Ni": -2.78}, "charges_of_unlike_sites_e": {"Ca1": 1.17, "Ca2": 1.12, "Ca3": 1.08}, "mean_basin_volumes_Å3": {"Ca": 19.4, "Ni": 52.0}}, "ground_state": {"method": "r²SCAN", "program": "our DFT code", "energy_above_hull_meV_per_atom": 59, "magnetic_order": "none"}, "run_times": {"this_property": ["Our DFT code, r²SCAN single point with Bader charges (14 atoms, 240 k-points): 23 s on 16 vCPUs (AMD EPYC)."]}}